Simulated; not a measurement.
{"material": "amorphous Ge₃₇Te₅₆Se₇", "nominal_atomic_percent": {"Ge": 37.0, "Se": 7.0, "Te": 56.0}, "how_its_cells_were_made": "A learned potential (a NEP) cooled 6 melts of about 100 atoms (starting temperature 1200 K) at 0.7 K/ps, under 0.3 GPa, and another, PET-MAD, annealed them. VASP, in r²SCAN+rVV10 without spin, then relaxed each glass's atoms and volume at 0 K. The melts were cooled under a load, which was chosen to bring six trial glasses near their measured densities. So fast a quench leaves more disorder than a real glass has, and the composition may really crystallise or unmix.", "cell": "Number 3 of 6. One cell's values scatter about the glass's.", "atoms_in_the_cell": {"Ge": 37, "Se": 7, "Te": 56}, "structure": {"method": "A learned potential's quench, last relaxed in r²SCAN+rVV10 by our DFT code.", "cubic_cell_side_angstrom": 14.837, "positions_angstrom": {"Ge": [[10.39, 6.2, 14.49], [7.84, 6.42, 2.75], [1.8, 3.21, 2.87], [12.69, 13.71, 1.56], [13.99, 5.05, 12.26], [14.51, 9.49, 11.25], [14.53, 1.99, 3.5], [2.34, 6.54, 7.68], [9.18, 12.44, 11.88], [10.93, 11.27, 6.44], [5.85, 6.23, 13.62], [9.42, 13.24, 6.04], [4.41, 10.73, 4.58], [13.6, 1.65, 9.85], [14.56, 4.27, 5.9], [4.38, 14.52, 1.89], [3.59, 11.01, 11.44], [4.65, 8.05, 1.76], [12.29, 10.84, 14.32], [1.84, 9.66, 6.92], [2.14, 14.57, 9.97], [5.96, 4.7, 7.56], [10.6, 2.95, 11.73], [6.31, 12.93, 8.85], [2.24, 7.66, 4.06], [11.28, 14.36, 13.25], [11.99, 11.76, 2.94], [7.85, 5.29, 5.01], [12.72, 3.56, 0.1], [11.54, 10.66, 8.82], [2.55, 7.87, 12.76], [7.0, 13.02, 5.42], [11.07, 4.73, 8.76], [7.57, 1.38, 7.07], [2.33, 5.37, 0.23], [4.47, 0.02, 12.81], [9.0, 1.8, 5.03]], "Se": [[12.47, 9.31, 12.47], [9.67, 11.42, 3.16], [13.56, 12.88, 14.27], [14.11, 1.93, 5.86], [7.44, 3.1, 8.73], [11.67, 5.22, 11.24], [1.2, 7.39, 0.12]], "Te": [[11.49, 7.57, 6.87], [4.28, 5.61, 9.34], [10.15, 9.33, 4.89], [9.9, 3.64, 14.41], [5.99, 12.62, 2.99], [4.0, 8.04, 6.02], [12.28, 3.22, 2.77], [12.98, 1.64, 12.45], [5.76, 1.06, 10.79], [3.2, 12.28, 9.18], [0.55, 3.55, 9.5], [11.4, 2.06, 8.62], [3.57, 5.59, 2.65], [2.76, 9.73, 2.47], [8.9, 14.29, 8.41], [4.46, 8.78, 10.5], [5.93, 3.5, 5.08], [10.11, 4.1, 5.53], [5.21, 12.3, 13.34], [9.75, 11.43, 14.32], [7.2, 11.03, 11.0], [10.3, 6.92, 2.15], [8.61, 0.1, 12.31], [13.7, 5.43, 8.13], [0.02, 8.21, 5.26], [0.52, 7.06, 10.89], [13.13, 12.09, 5.29], [1.07, 3.11, 0.3], [6.74, 8.74, 3.15], [5.41, 14.78, 6.57], [10.41, 8.35, 9.27], [7.58, 5.97, 11.69], [3.05, 12.72, 0.55], [14.15, 10.32, 8.77], [13.1, 9.73, 1.7], [7.48, 6.78, 7.1], [6.59, 10.94, 6.94], [0.13, 14.43, 2.54], [5.16, 8.71, 14.1], [14.6, 14.26, 9.0], [2.3, 12.01, 5.61], [3.19, 1.04, 3.73], [1.4, 10.62, 12.92], [1.88, 14.73, 12.54], [11.47, 12.61, 10.57], [13.56, 5.54, 3.85], [2.31, 4.41, 5.97], [3.45, 1.87, 9.3], [10.98, 0.15, 4.91], [6.57, 4.89, 0.99], [10.81, 0.53, 0.89], [5.4, 1.26, 0.08], [9.02, 7.89, 12.98], [3.65, 5.05, 12.8], [7.54, 2.01, 2.94], [13.01, 6.31, 14.57]]}}, "density": {"method": "The volume that VASP's r²SCAN+rVV10 gave after the learned potential's quench.", "known_error": "It was about 4% under the measured density in 32 chalcogenide glasses and films.", "g_per_cm3": 5.28}, "thermal_conductivity": {"method": "Calculated by the harmonic theory of Allen and Feldman, in r²SCAN+rVV10 without spin, by our plane-wave PAW DFT code. That relaxed the cell's atoms again at its volume, to 0.003 eV/Å, and found its force constants by perturbation theory, at 300 eV and Γ. They were interpolated to 4×4×4 wavevectors, with the long-ranged forces of the Born charges. A mode's diffusivity sums its couplings to the others by the heat flux, and we gave that sum's delta function a Gaussian's standard deviation of 0.31 meV, which is four spacings of the lower half of the modes. The modes have Bose–Einstein statistics, and the structure is frozen at every temperature. Anharmonicity, the long free paths of sound waves, any electrons' heat and a film's interfaces are left out.", "known_error": "It usually reads low, and it failed its check on changes. For about 35 chalcogenide glasses and films at room temperature, it gave a median of about 0.75 of the measured value, and 0.6 to 1.15 for eight in ten. Most bulk selenides read about 0.7, as did Ge₂Sb₂Te₅, the best-measured film, while one laboratory's films and two Te-rich glasses mostly read high. It followed the changes among bulk Ge–Ga–Se glasses, but among like tellurides it did worse than assuming none. Other temperatures are unchecked, and many such glasses soften or crystallise below 600 K.", "at_300_k_w_per_m_k": 0.135, "along_x_y_and_z_at_300_k_w_per_m_k": [0.125, 0.128, 0.152], "by_temperature_w_per_m_k": {"100 K": 0.126, "150 K": 0.131, "200 K": 0.133, "250 K": 0.134, "300 K": 0.135, "400 K": 0.136, "500 K": 0.136, "600 K": 0.136}}, "dielectric_response": {"method": "Perturbation theory in r²SCAN+rVV10 by our DFT code, on one shifted k-point, with the ions' part from the harmonic modes at Γ. One soft mode can dominate that part in a cell.", "known_error": "These weren't checked against measurements, and defect levels in a quenched cell's gap can inflate them. In 99 chalcogenide cells the electronic constant was a median 6% above that of a method in VASP, and the static one 9%. In this cell, the program warned that the k-points may be too few for this response.", "electronic_dielectric_constant": 16.3, "static_dielectric_constant": 32.4, "mean_born_charges_e": {"Ge": 2.12, "Se": -2.25, "Te": -1.12}}, "run_times": ["r²SCAN+rVV10 relaxation, perturbation theory with a field and Allen–Feldman sums in our DFT code (100 atoms): 2,702 s on 16 vCPUs (AMD EPYC)."]}